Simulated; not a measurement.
{"series": "Exchange of MeCp in M(MeCp)(cod) with H2, in the gas", "what_changes": "the central atom, M", "about": "These values are gathered from the members' own records, and the series may have further members that aren't given here. A pair of members is compared in the methods that have both. The methods disagree on it if two put it in opposite orders, each by more than any stated margin, and it's otherwise too close to tell if one is within that margin. Signs are counted likewise. A percentage is null where the mean size is within the margin. Agreement between methods doesn't show that they're right.", "quantities": [{"quantity": "the reaction's enthalpy at 298 K, in kJ/mol", "methods_and_checks": ["Single points, in Gaussian bases, on PBE0-D3(BJ) structures, with shared vibrational and spin–orbit terms. CCSD(T) is in a triple-zeta basis, with MP2's correction to quadruple zeta. A member may never have been made. The check that follows covers only the members that are marked as within it. On 30 measured exchange enthalpies (nearly all the mean, per ligand, of replacing all of a centre's halides, methyls or hydrides with HF or water), ωB97M-V is off by a mean of 5 kJ/mol (11%), and passes the marks that were set beforehand."], "members": [{"member": "Co(MeCp)(cod)", "note": "ωB97M-V's reaction energy is 91 kJ/mol below CCSD(T)'s 286 (both electronic), so the main value is unsure. The methods disagree on the spin of CoH(cod): the broken-symmetry singlet (a mixture of spins, with ⟨S²⟩ = 0.72 in ωB97M-V) is lower in ωB97M(2). Every value is for the triplet. Its own record has more doubts.", "ωB97M-V": 196.5, "PBE0-D3(BJ)": 193.1, "r²SCAN-D4": 249.0, "ωB97M(2)": 408.9, "CCSD(T)": 287.8}, {"member": "Rh(MeCp)(cod)", "note": "The reaction energy by ωB97M(2) lies 36 kJ/mol outside the range of ωB97M-V, PBE0-D3(BJ) and r²SCAN-D4. Either side may be wrong, as where one determinant describes a species badly.", "ωB97M-V": 207.2, "PBE0-D3(BJ)": 203.0, "r²SCAN-D4": 206.9, "ωB97M(2)": 243.0, "CCSD(T)": 226.5}, {"member": "Ir(MeCp)(cod)", "ωB97M-V": 243.7, "PBE0-D3(BJ)": 233.2, "r²SCAN-D4": 225.6, "ωB97M(2)": 268.9, "CCSD(T)": 243.9}], "agreement": {"margin": 4.0, "all methods": {"on_each_member's_sign": {"agree": 3, "disagree": 0}, "on_each_pair's_order": {"agree": 1, "disagree": 2}}, "PBE0-D3(BJ) against ωB97M-V": {"on_each_member's_sign": {"agree": 3, "disagree": 0}, "on_each_pair's_order": {"agree": 3, "disagree": 0}, "mean_difference": -6.03, "mean_absolute_difference_as_percent_of_the_mean_size": 2.8, "mean_absolute_difference_in_changes_between_members_as_percent_of_their_mean_size": 15.0}, "r²SCAN-D4 against ωB97M-V": {"on_each_member's_sign": {"agree": 3, "disagree": 0}, "on_each_pair's_order": {"agree": 1, "disagree": 2}, "mean_difference": 11.4, "mean_absolute_difference_as_percent_of_the_mean_size": 11.0, "mean_absolute_difference_in_changes_between_members_as_percent_of_their_mean_size": 149.6}, "ωB97M(2) against ωB97M-V": {"on_each_member's_sign": {"agree": 3, "disagree": 0}, "on_each_pair's_order": {"agree": 1, "disagree": 2}, "mean_difference": 91.1, "mean_absolute_difference_as_percent_of_the_mean_size": 42.2, "mean_absolute_difference_in_changes_between_members_as_percent_of_their_mean_size": 396.6}, "CCSD(T) against ωB97M-V": {"on_each_member's_sign": {"agree": 3, "disagree": 0}, "on_each_pair's_order": {"agree": 1, "disagree": 2}, "mean_difference": 36.9, "mean_absolute_difference_as_percent_of_the_mean_size": 17.1, "mean_absolute_difference_in_changes_between_members_as_percent_of_their_mean_size": 193.0}}}, {"quantity": "the saddle point's enthalpy over the separate reactants at 298 K, in kJ/mol", "methods_and_checks": ["Single points, in Gaussian bases, on PBE0-D3(BJ) structures, with shared vibrational and spin–orbit terms. CCSD(T) is in a triple-zeta basis, with MP2's correction to quadruple zeta. A member may never have been made. The check that follows covers only the members that are marked as within it. A check on 9 measured activation energies (of β-hydride elimination from alkyls of B, Al and Ga, and of the decay of SiH4, Si2H6 and GeH4) missed its marks, as only 5 gave a saddle in PBE0. With ωB97M-V added for such saddles, 9 of the same cases give one, and ωB97M-V is off by a mean of 10 kJ/mol (6.3%), and most on Si2H6, whose saddle lies under its products. Its changes between like molecules are 83% off, and too few are clear for a verdict. Any complex of the two reactants isn't calculated here. Where a Lewis acid meets a base such as NH3 or H2O, the barrier from their complex can be higher by 100 kJ/mol or more."], "members": [{"member": "Co(MeCp)(cod)", "note": "The saddle is a singlet, and leads to products of that spin or to their complex. Reaching the triplet product needs a change of spin, and a saddle in that spin may lie lower. Oxidative addition followed by reductive elimination, a common path on a centre with d electrons to spare, wasn't searched. ωB97M-V's reaction energy is 91 kJ/mol below CCSD(T)'s 286 (both electronic), so the main value is unsure. In ωB97M-V, the saddle is a mixture of spins (⟨S²⟩ is 0.97, against 0.00 for a pure singlet), and its energy isn't corrected for that. Its own record has more doubts.", "ωB97M-V": 229.7, "PBE0-D3(BJ)": 199.9, "r²SCAN-D4": 209.4, "ωB97M(2)": 317.8}, {"member": "Rh(MeCp)(cod)", "note": "In enthalpy the saddle lies below the separate products, so parting those takes more than this barrier. Oxidative addition followed by reductive elimination, a common path on a centre with d electrons to spare, wasn't searched. The reaction energy by ωB97M(2) lies 36 kJ/mol outside the range of ωB97M-V, PBE0-D3(BJ) and r²SCAN-D4. Either side may be wrong, as where one determinant describes a species badly.", "ωB97M-V": 162.4, "PBE0-D3(BJ)": 140.3, "r²SCAN-D4": 132.8, "ωB97M(2)": 173.2, "CCSD(T)": 167.9}], "agreement": {"margin": 4.0, "all methods": {"on_each_member's_sign": {"agree": 2, "disagree": 0}, "on_each_pair's_order": {"agree": 1, "disagree": 0}}, "PBE0-D3(BJ) against ωB97M-V": {"on_each_member's_sign": {"agree": 2, "disagree": 0}, "on_each_pair's_order": {"agree": 1, "disagree": 0}, "mean_difference": -25.9, "mean_absolute_difference_as_percent_of_the_mean_size": 13.2, "mean_absolute_difference_in_changes_between_members_as_percent_of_their_mean_size": 11.4}, "r²SCAN-D4 against ωB97M-V": {"on_each_member's_sign": {"agree": 2, "disagree": 0}, "on_each_pair's_order": {"agree": 1, "disagree": 0}, "mean_difference": -24.9, "mean_absolute_difference_as_percent_of_the_mean_size": 12.7, "mean_absolute_difference_in_changes_between_members_as_percent_of_their_mean_size": 13.8}, "ωB97M(2) against ωB97M-V": {"on_each_member's_sign": {"agree": 2, "disagree": 0}, "on_each_pair's_order": {"agree": 1, "disagree": 0}, "mean_difference": 49.5, "mean_absolute_difference_as_percent_of_the_mean_size": 25.2, "mean_absolute_difference_in_changes_between_members_as_percent_of_their_mean_size": 114.9}}}]}